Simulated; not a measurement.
{"material": "amorphous In₆₆Ga₂₂Si₁₂ oxide", "family": "amorphous oxide semiconductors", "design": {"base": "In", "second": "Si", "second_percent": 12, "third": "Ga", "third_percent": 22, "fourth": null, "fourth_percent": 0}, "nominal_atomic_percent": {"Ga": 8.59, "In": 25.78, "O": 60.94, "Si": 4.69}, "method": "One cell of this glass, which learned potentials quenched from the melt and DFT then relaxed. One cell's values scatter about the glass's. Springs kept the hot anions from pairing. So fast a quench leaves more disorder than a real glass has, and the composition may really crystallise or unmix. VASP then calculated the cells in r²SCAN+rVV10 at one k-point, without spin. A cell counts as relaxed if no force is over 0.15 eV/Å. A learned potential proposes how the ions follow a strain or a field, and directions in which it slides are pinned. That can leave one cell's modulus a fifth too high. The moduli are Voigt's averages, an upper bound. Neighbours are counted within 1.32 times the cation's usual distance to its three nearest anions, and their means are over the cations. The mean bond length averages each kind of bond's median. The formation energy is from the elements' crystals and molecules, whose runs had their own cutoff and k-meshes, with no correction. The electrons' responses are plain r²SCAN's. ε∞ is from our DFT code, by perturbation theory on a 3×3×3 mesh, with the cells as VASP had relaxed them. The ions' part of κ is VASP's, with Born charges from a finite field at one k-point. The spectrum is VASP's, of independent electrons on a 3×3×3 mesh, with the empty bands raised by HSE06's shift. Tauc's line is fitted where α is 30,000 to 200,000 per cm, and no gap is given where it ends well below the cells' lowest transitions. The index is at 633 nm, from our DFT code's ε∞, with that spectrum's dispersion.", "check_against_measurements": {"summary": "Against measurements on dense films and bulk glasses of oxides and oxynitrides, this method's mean error, and its root-mean-square error in a change, were: density 1% low and 5% (45 cases); Young's modulus 18% low and 21% (29 cases); index 1% high and 3% (34 cases); dielectric constant κ 3% low and 37% (76 cases); Tauc gap 13% low and 23% (31 cases, and 1 with no value). Over amorphous materials of all sorts, they were 1% high and 2% for 50 bond lengths, and 1% high and 13% for 53 coordination numbers. No formation energy or thermal conductivity was compared. Those cases had ε∞ from VASP's finite field at one k-point, so the index and κ with our DFT code's ε∞ haven't been compared with measurements.", "properties": {"density": {"bar": "met", "least_change_taken_as_resolved": "12%"}, "Young's modulus": {"bar": "missed, with an error in a change of 21% (23% among films), against a bar of 11% and 64% for predicting no change", "least_change_taken_as_resolved": "26%"}, "refractive index": {"bar": "missed, with an error in a change of 4.1% among films, against a bar of 3.5% and 19% for predicting no change", "least_change_taken_as_resolved": "7%"}, "dielectric constant κ": {"bar": "missed, with an error in a change of 37% (45% among films), against a bar of 15% and 90% for predicting no change", "least_change_taken_as_resolved": "57%"}, "mean bond length": {"bar": "missed, with an error in a change of 2.7% among films, against a bar of 2% and 22% for predicting no change", "least_change_taken_as_resolved": "4%"}, "mean coordination number": {"bar": "missed, with an error in a change of 13% (15% among films), against a bar of 10% and 69% for predicting no change", "least_change_taken_as_resolved": "17%"}}}, "atoms_in_the_cell": {"Ga": 9, "In": 25, "O": 59, "Si": 4}, "density_g_per_cm3": 6.027, "youngs_modulus_gpa": 98.599, "mean_coordination": 5.263, "mean_bond_length_angstrom": 2.064, "formation_energy_ev_per_atom": -1.988, "static_dielectric_constant": 14.42, "refractive_index": 2.025, "bulk_modulus_gpa": 98.092, "shear_modulus_gpa": 36.999, "electronic_dielectric_constant": 3.928, "hse06_gap_between_levels_at_gamma_ev": 2.665, "failures": [], "structure_from_the_learned_potential": {"cubic_cell_side_angstrom": 10.808, "positions_angstrom": {"Ga": [[1.81, 9.339, 9.093], [4.107, 10.718, 1.399], [0.889, 2.237, 4.904], [10.38, 5.196, 5.508], [4.954, 6.821, 6.876], [4.853, 9.315, 4.874], [2.467, 4.963, 3.761], [1.411, 5.76, 1.024], [3.58, 6.638, 9.464]], "In": [[7.256, 9.69, 1.578], [2.521, 0.263, 6.675], [8.201, 5.579, 2.327], [4.429, 4.181, 1.099], [9.583, 3.528, 10.78], [9.892, 8.185, 0.674], [3.874, 1.899, 3.977], [4.813, 7.448, 1.847], [9.138, 3.188, 7.466], [1.959, 7.305, 6.162], [10.418, 9.788, 6.186], [7.66, 8.95, 4.565], [4.162, 3.697, 6.725], [5.012, 9.464, 9.341], [6.802, 6.66, 10.09], [5.906, 5.353, 4.588], [8.102, 6.816, 6.944], [10.475, 7.574, 3.644], [1.955, 9.84, 3.186], [3.416, 1.805, 9.44], [1.322, 2.421, 1.633], [6.911, 2.148, 2.004], [1.34, 4.82, 8.389], [10.538, 0.309, 9.797], [6.143, 0.816, 7.169]], "O": [[5.971, 3.044, 0.142], [0.342, 4.307, 1.21], [6.069, 5.893, 2.551], [2.736, 2.202, 5.721], [8.163, 7.914, 8.69], [5.851, 8.808, 3.349], [0.542, 7.202, 1.751], [1.043, 8.722, 4.692], [8.102, 2.516, 9.334], [2.771, 0.842, 2.336], [3.22, 6.169, 7.673], [6.987, 4.824, 9.191], [3.004, 5.63, 2.091], [8.559, 8.221, 2.599], [1.942, 3.211, 3.516], [10.683, 3.408, 5.855], [3.455, 9.028, 1.962], [4.014, 0.122, 10.434], [5.418, 2.293, 5.592], [1.921, 5.946, 10.077], [5.538, 2.546, 8.444], [1.499, 9.099, 7.27], [7.337, 3.906, 4.429], [0.018, 9.88, 2.306], [3.869, 4.884, 4.894], [1.167, 5.99, 4.532], [9.271, 8.107, 5.745], [5.838, 0.36, 1.642], [0.368, 9.161, 10.162], [4.244, 0.13, 7.8], [1.69, 0.438, 8.881], [0.638, 0.706, 5.965], [7.809, 1.993, 6.399], [0.023, 1.494, 3.306], [10.633, 1.729, 0.348], [8.615, 0.479, 1.957], [6.041, 8.443, 0.338], [8.608, 9.686, 10.558], [8.825, 5.023, 6.616], [5.028, 3.06, 2.742], [7.115, 1.336, 3.902], [5.673, 5.126, 6.727], [3.961, 7.89, 5.69], [3.225, 8.427, 9.702], [2.911, 2.966, 0.324], [6.841, 10.301, 8.712], [5.426, 7.479, 8.549], [8.594, 6.471, 0.432], [10.515, 3.686, 8.927], [0.453, 6.094, 7.002], [9.384, 5.857, 3.998], [4.744, 6.04, 0.028], [3.478, 10.548, 4.689], [9.412, 10.315, 8.12], [8.277, 3.665, 1.552], [2.819, 3.382, 8.229], [6.282, 9.987, 5.83], [6.593, 7.21, 5.574], [9.267, 10.4, 4.415]], "Si": [[9.829, 0.219, 3.001], [6.63, 3.273, 9.476], [8.239, 9.523, 8.964], [7.007, 2.45, 5.013]]}}, "structure_relaxed_by_dft": {"cubic_cell_side_angstrom": 10.786, "positions_angstrom": {"Ga": [[1.814, 9.316, 9.084], [4.082, 10.681, 1.392], [0.889, 2.248, 4.896], [10.35, 5.202, 5.501], [4.956, 6.803, 6.839], [4.827, 9.302, 4.859], [2.467, 4.972, 3.755], [1.407, 5.755, 1.021], [3.585, 6.605, 9.433]], "In": [[7.239, 9.679, 1.568], [2.505, 0.288, 6.689], [8.192, 5.533, 2.326], [4.427, 4.175, 1.097], [9.558, 3.511, 10.757], [9.86, 8.151, 0.661], [3.869, 1.907, 3.97], [4.802, 7.431, 1.845], [9.115, 3.177, 7.451], [1.947, 7.293, 6.155], [10.396, 9.767, 6.181], [7.636, 8.95, 4.556], [4.144, 3.712, 6.718], [5.007, 9.433, 9.313], [6.797, 6.629, 10.072], [5.915, 5.327, 4.57], [8.084, 6.796, 6.932], [10.438, 7.584, 3.635], [1.938, 9.84, 3.197], [3.436, 1.811, 9.428], [1.322, 2.423, 1.63], [6.89, 2.136, 2.005], [1.322, 4.803, 8.36], [10.513, 0.302, 9.792], [6.128, 0.82, 7.148]], "O": [[5.949, 3.01, 0.141], [0.329, 4.301, 1.226], [6.069, 5.874, 2.532], [2.735, 2.217, 5.723], [8.148, 7.889, 8.685], [5.83, 8.792, 3.329], [0.539, 7.199, 1.755], [1.031, 8.715, 4.693], [8.086, 2.455, 9.314], [2.753, 0.848, 2.325], [3.217, 6.127, 7.634], [7.014, 4.786, 9.184], [3.011, 5.647, 2.087], [8.543, 8.223, 2.58], [1.954, 3.215, 3.506], [10.69, 3.421, 5.878], [3.426, 8.998, 1.972], [4.019, 0.119, 10.403], [5.414, 2.311, 5.577], [1.92, 5.917, 10.048], [5.521, 2.534, 8.424], [1.503, 9.086, 7.256], [7.352, 3.88, 4.375], [0.02, 9.883, 2.298], [3.873, 4.9, 4.887], [1.16, 5.988, 4.534], [9.237, 8.1, 5.739], [5.811, 0.358, 1.654], [0.356, 9.12, 10.138], [4.242, 0.107, 7.776], [1.688, 0.444, 8.88], [0.632, 0.708, 5.949], [7.806, 1.98, 6.376], [0.006, 1.523, 3.304], [10.621, 1.728, 0.351], [8.589, 0.507, 1.934], [6.031, 8.421, 0.332], [8.589, 9.675, 10.538], [8.777, 4.997, 6.585], [5.026, 3.076, 2.749], [7.083, 1.297, 3.897], [5.69, 5.099, 6.716], [3.937, 7.873, 5.666], [3.228, 8.396, 9.699], [2.914, 2.962, 0.332], [6.826, 10.277, 8.685], [5.421, 7.446, 8.527], [8.587, 6.427, 0.429], [10.471, 3.699, 8.913], [0.423, 6.114, 7.011], [9.364, 5.855, 3.983], [4.754, 6.008, 0.019], [3.461, 10.552, 4.687], [9.401, 10.291, 8.103], [8.256, 3.637, 1.54], [2.801, 3.364, 8.219], [6.265, 9.966, 5.822], [6.575, 7.195, 5.551], [9.246, 10.386, 4.4]], "Si": [[9.8, 0.241, 2.986], [6.626, 3.236, 9.459], [8.223, 9.502, 8.942], [7.002, 2.435, 4.99]]}}, "run_times": ["r²SCAN response to a field in our DFT code, 4 runs (97 to 100 atoms): 26 to 33 s each on one H100."]}